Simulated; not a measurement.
{"formula": "K2Cd2TeSe2", "space_group": "C2/m", "property": "band gap", "method": {"name": "HSE06, without phonons or spin–orbit coupling, but for the values that name the coupling", "program": "dft", "known_error": "In our tests on 150 semiconductors to which it gave 1 to 4 eV, HSE06 missed the measured gap by 0.3 eV on average, and was up to about 1 eV too narrow in ionic ones."}, "notes": ["The change that spin–orbit coupling makes to the gap is from HSE06 made self-consistent with it.", "Coordinates of k are in the reciprocal axes of the conventional cell."], "structure": {"cell": {"a": 14.344, "b": 4.305, "c": 8.832, "beta": 122.51}, "sites": [["K", "4i", 0.4523, 0, 0.2528], ["Cd", "4i", 0.2029, 0, 0.3204], ["Te", "2a", 0, 0, 0], ["Se", "4i", 0.1662, 0, 0.5973]], "relaxed_in": "r²SCAN+rVV10", "starting_structure": "a calculated one from the Alexandria database"}, "values": {"band_gap_eV": 1.09, "gap_type": "indirect", "valence_top_at": "zone-boundary point k = (0, 0, 0.5)", "conduction_bottom_at": "Γ", "least_direct_gap_eV": 1.14, "least_direct_gap_at": "Γ", "band_gap_with_spin_orbit_eV": 1.06, "least_direct_gap_with_spin_orbit_eV": 1.09}, "ground_state": {"method": "r²SCAN+rVV10", "program": "dft", "energy_above_hull_meV_per_atom": 73, "band_gap_eV": 0.65, "band_gap_with_spin_orbit_eV": 0.63, "magnetic_order": "none"}, "run_times": {"this_property": ["HSE06 single point with band energies, 2 runs (7 atoms): 9 s (24 k-points, bands at 1 k-point) and 30 s (81 k-points, bands at 4 k-points) on 16 vCPUs (Intel Xeon).", "HSE06+SOC single point with band energies (7 atoms, 24 k-points, bands at 1 k-point): 47 s on 16 vCPUs (AMD EPYC).", "Together these used 23 vCPU-minutes."]}}